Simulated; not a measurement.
{"formula": "Cu2Zn3(SO4)2(OH)6·4H2O", "space_group": "P-1", "property": "magnetic ground state among collinear orders", "method": {"name": "r²SCAN", "program": "dft", "known_error": "On insulators without a U in our tests, it told rightly whether a magnet has a net moment or is an antiferromagnet in 124 of 135, missed measured ordered moments by 0.4 μB on average, and gave an order to 9 of 22 that really have none. Its competing phases and elements may have used one too. Put on one zero, their energies agreed within 0.13 meV per atom in nine of ten, but about one magnetic run in fifty ended in another state."}, "notes": ["The moments are spins alone, and a site's is that within a sphere whose radius is about 0.4 of its atom's shortest bond.", "A label such as Cu1 counts that element's sites, in the structure's order."], "caution": "Some of these results are doubtful; see the notes after them.", "structure": {"cell": {"a": 5.387, "b": 6.344, "c": 10.511, "alpha": 94.97, "beta": 88.8, "gamma": 90.39}, "sites": [["Cu", "1a", 0, 0, 0], ["Cu", "1c", 0, 0.5, 0], ["Zn", "1b", 0, 0, 0.5], ["Zn", "2i", 0.49, 0.7498, 0.0037], ["H", "2i", 0.1041, 0.7879, 0.1792], ["H", "2i", 0.1827, 0.3347, 0.6362], ["H", "2i", 0.2177, 0.6468, 0.4351], ["H", "2i", 0.3257, 0.4977, 0.8219], ["H", "2i", 0.3095, 0.9899, 0.8191], ["H", "2i", 0.345, 0.73, 0.5657], ["H", "2i", 0.4142, 0.1994, 0.5861], ["S", "2i", 0.2319, 0.2971, 0.2807], ["O", "2i", 0.0707, 0.4715, 0.3353], ["O", "2i", 0.1344, 0.7658, 0.0881], ["O", "2i", 0.1511, 0.0942, 0.3283], ["O", "2i", 0.21, 0.2762, 0.1387], ["O", "2i", 0.2419, 0.1904, 0.618], ["O", "2i", 0.2834, 0.7746, 0.4842], ["O", "2i", 0.3203, 0.4839, 0.9129], ["O", "2i", 0.3219, 0.997, 0.9109], ["O", "2i", 0.4931, 0.3457, 0.3129]], "relaxed_in": "r²SCAN", "starting_structure": "a measured one from the Crystallography Open Database"}, "values": {"magnetic_order": "ferrimagnetic", "kind_of_order_is_decided_in_this_method": true, "net_moment_μB_per_formula_unit": 0.0, "site_moments_μB": {"Cu1": 0.69, "Cu2": -0.7, "O7": -0.03, "O8": 0.03}, "list_of_orders": [{"order": "the ground state's order (spins opposed in all of the Cu1–Cu2 pairs at 3.17 Å, none of the Cu1–Cu1 pairs at 5.39 Å and none at 10.51 Å)", "energy_meV_per_magnetic_atom": -1.3}, {"order": "spins opposed in all of the Cu1–Cu2 pairs at 3.17 Å, none of the Cu1–Cu1 pairs at 5.39 Å and all at 10.51 Å", "energy_meV_per_magnetic_atom": -1.3}, {"order": "spins opposed in none of the Cu1–Cu2 pairs at 3.17 Å, all of the Cu1–Cu1 pairs at 5.39 Å and none at 10.51 Å", "energy_meV_per_magnetic_atom": -1.1}, {"order": "parallel spins", "energy_meV_per_magnetic_atom": 0}]}, "ground_state": {"method": "r²SCAN", "program": "dft", "energy_above_hull_meV_per_atom": 2}, "notes_on_the_results": {"notes": ["By their coarse meshes of k-points, the list's energies can be several meV off.", "Its opposed Cu moments are equal, as in an antiferromagnet, and it counts as ferrimagnetic only because no symmetry relates their sites. Spins are opposed in all of the Cu1–Cu2 pairs at 3.17 Å.", "This is the lowest state found from 13 collinear starts. The list's distances and energies, per Cu, are from rougher runs with fewer k-points, on the structure relaxed from parallel spins. With the full k-points, and relaxed only where that promised a gain, this state lies 1.3 meV per Cu below parallel spins. Relaxing this order promised next to no gain, so its structure is the one to which the parallel start relaxed. The list leaves out further states, from −1.1 up.", "Without a U, the gap in r²SCAN of a compound with moments on an open d shell can be several times too narrow."]}}